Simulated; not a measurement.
{"formula": "Ag2HgSnTe2Se2", "space_group": "Fmm2", "property": "lattice thermal conductivity", "of": {"temperature_K": 600}, "method": {"name": "the phonons' Boltzmann equation with three-phonon, four-phonon and isotope scattering but none by electrons, and wave-like tunnelling between branches, on forces from r²SCAN+rVV10", "program": "The DFT code, phono3py 4.13 and FourPhonon 1.3, with our own scripts for the force constants", "known_error": "In our tests near 300 K, some in PBEsol, crystals that were too anharmonic for this method or had imaginary modes came out at 0.3 to 4 times the measured value."}, "notes": ["Te and Se are ordered here on sites with like surroundings, over which a real sample may mix them at random. The conductivity is the ordered model's. Scattering by disorder is left out, so the disordered alloy's may be several times lower, above all where it mixes unlike masses.", "The supercells' electrons are smeared by 0.2 eV, which weakens any anomaly that comes from the Fermi surface.", "Wavevectors q are in the reciprocal axes of the conventional cell.", "The values leave out spin–orbit coupling.", "The remaining notes are on the crystal's structure and ground state.", "r²SCAN+rVV10 puts Cu's and Ag's filled d levels too high, so such a compound's gap is typically 0.6 to 1.1 eV too narrow, and can close."], "caution": "Some of these results are doubtful; see the notes after them.", "values": {"conductivity_W_per_m_K": null}, "structure": {"cell": {"a": 8.687, "b": 8.952, "c": 12.519}, "sites": [["Ag", "8b", 0.25, 0.25, 0], ["Hg", "4a", 0, 0, 0.2336], ["Sn", "4a", 0, 0, 0.7296], ["Te", "8c", 0, 0.2447, 0.8641], ["Se", "8d", 0.2409, 0, 0.6086]], "relaxed_in": "r²SCAN+rVV10", "starting_structure": "a calculated one from the Open Quantum Materials Database"}, "ground_state": {"method": "r²SCAN+rVV10", "program": "dft", "energy_above_hull_meV_per_atom": 47, "magnetic_order": "none"}, "notes_on_the_results": {"notes": ["The conductivity isn't settled, since in displacements as large as thermal motion's at 600 K the cubic forces are 36.2% of the harmonic ones, and we trust force constants of the lattice at rest only up to 30%. The fitted force constants give no imaginary phonon.", "Its phonons' widths are on average 32.8% of their frequencies, counting none as over 100%, where we trust this perturbation theory only up to 8%. Without four-phonon scattering, whose calculated rates are unsure once they are so high, the mean width would be 11.8%. The solution itself came to 0.25 W/(m K), as a mean over directions. That and the figures below may be far off, and count as no values. In our tests, crystals that were too anharmonic mostly came out at 0.4 to 0.9 times their measured conductivities, but CuI at 4 times. The force constants were fitted to the forces in 178 randomly displaced supercells, without the long-range forces of Born charges, which need a gap.", "By direction, the solution came to 0.25 W/(m K) along a, 0.26 along b and 0.24 along c.", "In r²SCAN+rVV10 the crystal has no gap, or one of under 0.1 eV. Heat that electrons carry, which is most of a good metal's, is left out, and so is their scattering of phonons. In our test, InAs, InSb and black phosphorus, whose calculated gaps are under 0.1 eV, came within 13% of their measured conductivities. Cu, TiC and θ-TaN came within 15% of the lattice's part in published calculations that have that scattering, but W was 4 times as high. Al was about 2 to 3.5 times as high as published even without it. TiN, HfN, TaC and NbC, which were checked for their high values, were 4 to 9 times as high as published lattice parts.", "The heat capacity is 1.35 MJ/(m³ K). In displacements as large as classical thermal motion's, the cubic forces are 36% of the harmonic ones. The strongest bonds set that figure, which says little of a loosely held atom. Over all the modes, most of which carry little heat, the phonons' widths are on average 32.8% of their frequencies, and would be 11.8% without four-phonon scattering. Four-phonon collisions make 54% of the scattering of those that carry the heat.", "Half of the heat is carried by phonons below 57 cm⁻¹, and nine tenths below 88, in a spectrum that reaches 218 and whose widest gap runs from 105 to 124. Half is carried by free paths of over 0.87 nm, in modes that hold 2.5% of the heat capacity. Half is carried by phonons that are faster than 1.4 km/s, and half by those that live longer than 0.61 ps. These medians follow whichever modes still carry the heat, so more scattering can raise them.", "By frequency, in steps of 10 cm⁻¹ from zero, the shares of the heat are 6, 15, 11, 6, 8, 9, 16, 13, 7 and 4%, with 5% above 100. By branch, counted from the lowest at each wavevector, the first 6 carry 7, 6, 9, 7, 3 and 5%, and the other 18 together 64%.", "These are the 8 modes with the largest shares of the heat on this mesh of 1,260 wavevectors, each with its number of equivalent wavevectors, its frequency, speed and lifetime, and their joint share: branch 4 at q = (0, 0, 1/5), ×2, 16 cm⁻¹, 2.8 km/s, 1.8 ps, 1.3%; branch 4 at q = (1/9, 0, 0), ×2, 13 cm⁻¹, 3.0 km/s, 2.1 ps, 1.2%; branch 1 at q = (1/9, 0, 0), ×2, 4 cm⁻¹, 0.97 km/s, 17 ps, 1.0%; branch 9 at q = (1/9, 2/7, 3/5), ×8, 61 cm⁻¹, 2.3 km/s, 0.88 ps, 0.9%; branch 9 at q = (2/9, 1/7, 3/5), ×8, 58 cm⁻¹, 2.1 km/s, 1.0 ps, 0.8%; branch 1 at q = (2/9, 0, 0), ×2, 8 cm⁻¹, 0.94 km/s, 17 ps, 0.8%; branch 9 at q = (2/9, 2/7, 3/5), ×8, 63 cm⁻¹, 2.1 km/s, 0.90 ps, 0.8%; branch 9 at q = (1/9, 3/7, 1/5), ×8, 57 cm⁻¹, 2.1 km/s, 0.93 ps, 0.8%. The modes nearest Γ also stand for the longer waves that the mesh misses, so their shares, and those of the lowest frequencies, depend on the mesh. The four-phonon rates are sampled at random, so the lifetime and share of a mode that is scattered mostly that way can be far off.", "It would be 63% higher without four-phonon scattering, the same with one isotope of each element, and the same by relaxation times, which treat every collision as resisting the flow. Tunnelling between modes gives 75% of it, or 0.19 W/(m K), which is left out of the shares of the heat above. In grains of 100 nm, whose walls scatter every phonon, it is 0.25 W/(m K), or 100% as much. Of the heat in those grains, tunnelling aside, half is carried below 57 cm⁻¹ and nine tenths below 88, and the lowest three branches carry 21%. With the bulk crystal's tunnelling, the conductivity within such a grain is 0.25 W/(m K) along a, 0.26 along b and 0.24 along c. Tunnelling isn't calculated again for the mean values without four-phonon scattering, with one isotope of each element and in grains, but is held at 0.19 W/(m K).", "By the fitted force constants, the lowest optical mode at Γ is 5 cm⁻¹, moving the atoms mostly along a, with 44% of its kinetic energy on Hg, 27% on Ag and 18% on Te; and the lowest mode of the waves that double the cell, at the zone-boundary point q = (0, 0, 1), is 9 cm⁻¹, with 68% of its kinetic energy on Ag and 23% on Te. Under 40 cm⁻¹ the fit can be off by tens of cm⁻¹, and can hide a weak instability.", "At 600 K its phonons are strongly damped. Heat then also shifts their frequencies, which is left out, and can change the value by a third or more.", "Its harmonic spectrum, by frozen waves, leaves it unsettled whether any mode is imaginary. The lowest came out at 4i cm⁻¹ at Γ."]}, "run_times": {"this_property": ["Drawing of randomly displaced supercells: 1 s on 4 vCPUs (Intel Xeon).", "r²SCAN+rVV10 single point, 182 runs: from 21 s (24 atoms, 32 k-points) to 2.2 min (40 atoms, 60 k-points) on 16 vCPUs, summing to 1.9 h.", "phono3py and FourPhonon, phonon Boltzmann transport with three-phonon scattering and randomly sampled four-phonon processes, after a fit of force constants to given forces (8 atoms, 1,260 three-phonon q-points): 3.4 min on 16 vCPUs (AMD EPYC).", "Together these used 31 vCPU-hours."]}}